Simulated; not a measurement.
{"formula": "CaHfN2", "space_group": "R-3m", "property": "dielectric response", "method": {"name": "r²SCAN perturbation theory, at 0 K", "program": "dft", "known_error": "In our tests against measurements, in r²SCAN, electronic permittivities over 5, in transition metals' compounds, were typically 16% too high (12 crystals), and static ones over 40 were from 6 to 130% too high, the largest worst (8, mostly measured at room temperature)."}, "notes": ["In our tests on crystals that have gaps under 1.5 eV and no Pb or Bi, the electronic permittivity was up to 40% off.", "The indices and the reflectance, at normal incidence, hold well below the gap and above the vibrations, and the polarisability is by Clausius and Mossotti's relation. A single permittivity is a mean over directions, and the single index and the reflectance follow from the mean electronic permittivity. The principal indices are listed lowest first, and the birefringence is their spread.", "Tensors have x along a and y in the plane of a and b, and a Born tensor is that of the atom at its site's listed position, with a row for each direction of the field.", "The listed frequencies are harmonic, at Γ and transverse, with each degenerate set given once. Stability away from Γ wasn't calculated.", "The values leave out spin–orbit coupling."], "caution": "Some of these results are doubtful; see the notes after them.", "values": {"static_permittivity": 62.9, "electronic_permittivity": 8.1, "ionic_permittivity": 54.8, "refractive_index": 2.85, "principal_refractive_indices": [2.668, 2.93, 2.93], "birefringence": 0.262, "reflectance_below_the_gap": 0.23, "electronic_polarisability_Å3_per_formula_unit": 8.72, "static_permittivity_tensor": [[80.5, 0, 0], [0, 80.5, 0], [0, 0, 27.8]], "electronic_permittivity_tensor": [[8.58, 0, 0], [0, 8.58, 0], [0, 0, 7.12]], "born_charges_e": [{"site": "Ca", "mean": 2.67, "tensor": [[2.27, 0, 0], [0, 2.27, 0], [0, 0, 3.48]]}, {"site": "Hf", "mean": 5.28, "tensor": [[6.22, 0, 0], [0, 6.22, 0], [0, 0, 3.39]]}, {"site": "N", "mean": -3.97, "tensor": [[-4.24, 0, 0], [0, -4.24, 0], [0, 0, -3.44]]}], "infrared_active_frequencies_cm-1": [127, 251, 292, 372], "permittivity_that_each_adds": [25.1, 22.8, 5.77, 1.13], "other_optical_frequencies_cm-1": [459, 633], "highest_polar_longitudinal_frequency_cm-1": 612}, "structure": {"cell": {"a": 3.279, "c": 16.746}, "sites": [["Ca", "3a", 0, 0, 0], ["Hf", "3b", 0, 0, 0.5], ["N", "6c", 0, 0, 0.2376]], "relaxed_in": "r²SCAN", "starting_structure": "a calculated one from the Materials Project"}, "ground_state": {"method": "r²SCAN", "program": "dft", "energy_above_hull_meV_per_atom": 0, "magnetic_order": "none"}, "notes_on_the_results": {"notes": ["The k-mesh may be coarse for the vibrations. It wasn't refined further, since a small error in their forces would change the static permittivity by under 4%.", "Of the 54.8 that the ions add to the mean permittivity, 25.1 comes from the vibration at 127 cm⁻¹ (kinetic energy 47% Ca, 28% Hf and 25% N), 22.8 from that at 251 cm⁻¹ (63% N and 36% Ca) and 5.77 from that at 292 cm⁻¹ (55% Ca and 44% N). The polar vibrations' mean frequency, weighted by what each adds and taken over inverse squares, is 166 cm⁻¹.", "The lowest optical vibration's kinetic energy is 47% Ca, 28% Hf and 25% N, and the highest one's 100% N.", "The structure's symmetry forbids piezoelectricity.", "The remaining notes are on the crystal's structure and ground state.", "At its size, the gap in r²SCAN is typically 20 to 40% too narrow, by our tests, and can be under half the real one."]}, "run_times": {"this_property": ["r²SCAN DFPT Γ-point phonons, permittivity and Born charges with their ground state (4 atoms, 256 k-points, 864-point k-mesh for the density and further k-points of its own for the field's response): 59 s on 4 vCPUs (AMD EPYC)."]}}